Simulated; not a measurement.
{"formula": "AgCrTiS4", "space_group": "P2/m", "property": "Bader charges", "method": {"name": "r²SCAN, with Bader's analysis of the density", "program": "our DFT code", "known_error": "In our tests on over 100 crystals, our DFT code's and VASP's mean charges of an element differed by 0.01 e in the median, and by about 0.3 e at most, in perchlorates, where our DFT code's match a calculation with all the electrons."}, "notes": ["A Bader charge is not an oxidation state: in a salt it's usually smaller, and in an alloy it also counts how the atoms share the space.", "Our own script averages the atoms' charges, and gives any maximum of the density on a bond between two like atoms of a non-metal or metalloid to those atoms.", "The remaining notes are on the crystal's structure and ground state.", "r²SCAN can choose the wrong magnetic order, or give one to a crystal that really has none."], "caution": "The crystal's structure or ground state is in some doubt; see the notes after the results.", "structure": {"cell": {"a": 5.983, "b": 3.485, "c": 12.71, "beta": 90.47}, "sites": [["Ag", "1a", 0, 0, 0], ["Ag", "1h", 0.5, 0.5, 0.5], ["Cr", "2m", 0.013, 0, 0.7478], ["Ti", "2n", 0.4803, 0.5, 0.7528], ["S", "2m", 0.3282, 0, 0.3531], ["S", "2m", 0.3395, 0, 0.8642], ["S", "2n", 0.1575, 0.5, 0.1484], ["S", "2n", 0.1666, 0.5, 0.6387]], "relaxed_in": "r²SCAN", "starting_structure": "a calculated one from the Materials Project"}, "values": {"mean_charges_e": {"Ag": 0.55, "Cr": 1.39, "Ti": 1.86, "S": -0.95}, "mean_basin_volumes_Å3": {"Ag": 18.2, "Cr": 9.5, "Ti": 8.8, "S": 24.0}}, "ground_state": {"method": "r²SCAN", "program": "our DFT code", "energy_above_hull_meV_per_atom": 14, "magnetic_order": "antiferromagnetic"}, "notes_on_the_results": {"notes": ["The remaining notes are on the crystal's structure and ground state.", "Another structure of this formula, one from the Materials Project in space group I2_12_12_1, lies 10 meV per atom below the crystal.", "Without a U, the gap in r²SCAN of a compound with moments on an open d shell can be several times too narrow."]}, "run_times": {"this_property": ["Our DFT code, r²SCAN single point with Bader charges (28 atoms, 84 k-points, spin-polarised): 42 s on 16 vCPUs (AMD EPYC)."]}}